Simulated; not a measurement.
{"formula": "Sc2Co5B4", "space_group": "Fmmm", "property": "orbital make-up of the electronic states", "method": {"name": "r²SCAN, with Löwdin's projections of the states", "program": "our DFT code", "known_error": "In our tests on 61 crystals, our DFT code and VASP agreed within 0.05 eV on a centre and 1 point on a share nine times in ten, but another choice of orbitals often changes a share by 10 to 60% of itself, and typically moves a centre by 0.1 eV, or by 0.3 for an early metal's d and 0.7 for a metal's p."}, "notes": ["Our DFT code projects the states on free atoms' orbitals, made orthogonal by Löwdin's method, and our own script averages over energy, so counts and shares are approximate.", "A shell's centre is the mean energy of the middle 80% of its filled states, over all its element's atoms, and its marks are the means around their 10% and 90% points. Its count includes its share of the bonds, so a formally empty shell has one too.", "Energies are from the Fermi level, and states are counted down to −12 eV, or −17 for Sc 3d and B 2p. A shell may have gaps between its marks, so its centre is a mean and needn't be a level. Weight in a distant band can pull a mark far out, and the centre too.", "Densities of states are of both spins, and are converged to about 5%, except beside narrow peaks and in dips. Those at the Fermi level are averaged over about 0.1 eV, so beside a steep edge they take in its tail.", "The rest of the states lies in shells that aren't named, such as most elements' outer s, or in no orbital, as between the atoms. Most metals' empty p shells aren't projected on, so their neighbours' counts and shares take in part of that weight.", "The d shell of Sc is wide enough to take in part of the neighbours' states, so its weight in the filled states and at the Fermi level can be too high.", "The remaining notes are on the crystal's structure and ground state.", "r²SCAN puts the magnetic metals Cr, Fe and Co too low in energy beside many of their compounds, so one that has been made can seem unstable, most of all where that element is among its competing phases."], "values": {"filled_shells": {"Sc 3d": {"electrons_per_atom": 1.8, "centre_eV": -2.7, "lower_mark_eV": -6.9, "upper_mark_eV": -0.5}, "Co 3d": {"electrons_per_atom": 7.9, "centre_eV": -2.55, "lower_mark_eV": -4.9, "upper_mark_eV": -1.0}, "B 2p": {"electrons_per_atom": 2.7, "centre_eV": -4.23, "lower_mark_eV": -6.8, "upper_mark_eV": -1.8}}, "states_at_the_fermi_level_per_eV_per_atom": 0.38, "mean_states_per_eV_per_atom_in_ranges_from_the_fermi_level": {"−1.5 to 0 eV": 0.76, "−0.3 to 0 eV": 0.26, "0 to 0.3 eV": 0.51, "0 to 1.5 eV": 0.67}, "shares_at_the_fermi_level_percent": {"Co 3d": 47, "Sc 3d": 30, "B 2p": 13, "the rest": 9}, "states_at_the_fermi_level_per_eV_per_atom_of_its_element": {"Sc 3d": 0.63, "Co 3d": 0.39, "B 2p": 0.14}}, "structure": {"cell": {"a": 4.907, "b": 8.78, "c": 10.549}, "sites": [["Sc", "8i", 0, 0, 0.3598], ["Co", "4a", 0, 0, 0], ["Co", "8e", 0.25, 0.25, 0], ["Co", "8f", 0.25, 0.25, 0.25], ["B", "16m", 0, 0.1499, 0.135]], "relaxed_in": "r²SCAN", "starting_structure": "a calculated one from the Alexandria database"}, "ground_state": {"method": "r²SCAN", "program": "our DFT code", "energy_above_hull_meV_per_atom": 32, "magnetic_order": "none"}, "notes_on_the_results": {"notes": ["Within 1.5 eV of the Fermi level the density of states, per eV and atom and averaged over about 0.1 eV, is highest (1.46) at −1.45 eV. Within 1.5 eV of the Fermi level it is lowest (0.18) at −0.40 eV."]}, "run_times": {"this_property": ["Our DFT code, r²SCAN single point with density of states (11 atoms, 9×9×9 k-mesh, 17×17×17 k-mesh for the density of states): 42 s on 16 vCPUs (AMD EPYC)."]}}